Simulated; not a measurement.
{"material": "LaAlO₃/CaTiO₃ on CaTiO₃(001)", "family": "junctions of perovskite oxides", "design": {"substrate": "CaTiO3", "face": "001", "first": "LaAlO3", "second": "CaTiO3"}, "junction": "LaAlO₃/CaTiO₃ on CaTiO₃(001)", "structure": "perovskite", "substrate": "CaTiO₃", "face": "(001)", "method": {"program": "dft", "version": "0.2.0 for most permittivities and relaxations of superlattices", "settings": "PAW at 520 eV. Each layer is relaxed in r²SCAN as a strained bulk crystal. Its band edges are those of a dielectric-dependent hybrid, which is PBE0 with its share of exact exchange set once to the inverse of the layer's electronic permittivity in r²SCAN. r²SCAN adds the shifts from a finer k-mesh and from spin–orbit coupling. The potentials at the atoms of an r²SCAN superlattice line up the two layers, whose middles are held while the interfaces relax, and the barriers are the mean of its two interfaces'."}, "check_against_measurements": {"summary": "The barrier for holes was compared with five measured junctions (Schafranek et al., 2011; Treske et al., 2015; Baniecki et al., 2017; Kim et al., 2019; Hoffmann et al., 2026), which are too few for a verdict. Two of the five are photoemission values that their authors think 0.3 and 0.4 eV too small, and two more junctions were left out since laboratories disagree. Its mean error was 0.58 eV in a value, more than the measured values' mean size of 0.34 eV, and 0.43 eV in a change between two junctions, which beats predicting no change (0.73 eV) only through one of the five. Two barriers calculated as 1.1 eV were measured as 0.16 and 0.30 eV, and one calculated as −0.54 eV as 0.15 eV. HSE06, which hadn't been chosen beforehand, did better on the same five, with 0.37 eV in a value and 0.16 eV in a change. The barrier for electrons did worse than predicting no change, with a mean error of 1.2 eV on six junctions, whose values were derived from valence offsets and gaps, or from tunnelling fits that their authors call underestimates (Kim et al., 2017 and 2019; Cho et al., 2021). Alloys and the gaps are unchecked.", "properties": {"barrier for holes": {"bar": "missed, with too few cases, an error in a change of 0.43 eV, against a bar of 0.35 and 0.73 for predicting no change, and an error in a value of 0.58 eV, against a bar of 0.17", "least_change_taken_as_resolved": "0.75 eV"}}, "failed": {"barrier for electrons": "an error in a change of 0.83 eV, against a bar of 0.13 and 0.27 for predicting no change"}}, "warnings": "An alloy is one small ordered cell, the interfaces are undoped, and the atoms don't vibrate. Whether a layer could be grown, or would relax its strain, separate or take another structure, is untested. Each bulk layer keeps a centre of inversion, so a ferroelectric is calculated unpolarised. The superlattice's free planes can polarise. In five junctions with a titanate, barring their moves in the plane changed the r²SCAN line-up by up to 0.05 eV. Relaxed in the DFT code's r²SCAN, eleven alloys' lattice constants lay from 0.1% below to 0.8% above the interpolated ones, so an alloy's strains can be out by that much. Two B cations in equal amounts are in rock-salt order, whose gap may be far from a random alloy's. The layers share an AO plane at one interface and a BO₂ plane at the other, and the barriers are the mean of the two. Those planes leave no charge even where the cations' valences differ, so any electron gas is left out.", "definitions": "The barrier for electrons is the second layer's conduction edge less the first's, and that for holes is the first's valence edge less the second's. Of the four methods, the last is the result, and the only one that the check against measurements speaks of. The substrate only sets the lattice in the plane. Strain is positive under tension, against a lattice that in an alloy is interpolated linearly between calculated ones.", "barriers_from_the_first_layer_into_the_second_eV": {"r²SCAN": {"electrons": -1.678, "holes": 0.311}, "HSE06": {"electrons": -1.376, "holes": 0.211}, "dielectric-dependent hybrid": {"electrons": -1.575, "holes": -0.088}, "that hybrid with spin–orbit coupling": {"electrons": -1.58, "holes": -0.091}}, "calculated_alignment": "between straddling and staggered, as one barrier is under 0.1 eV", "layers": [{"material": "LaAlO₃", "is_an_ordered_model_of_an_alloy": false, "strains_along_the_cell_vectors_in_the_plane_percent": [0.71, 0.71], "principal_strains_in_the_plane_percent": [0.71, 0.71], "strain_along_the_growth_percent": -0.65, "mean_bonds_A": {"Al–O": 1.908}, "mean_B_O_B_angles_degrees": {"in the plane": 171.2, "across the plane": 167.5}, "electronic_permittivity_r2scan": 4.39, "share_of_exact_exchange": 0.228, "orbitals_of_the_edges_r2scan": {"valence": {"O 2p": 0.942, "La 5d": 0.049}, "conduction": {"O 2s": 0.06, "O 2p": 0.02, "La 5d": 0.889, "La 4f": 0.03}}, "gap_eV": {"r²SCAN": 4.139, "HSE06": 5.037, "dielectric-dependent hybrid": 5.588, "that hybrid with spin–orbit coupling": 5.59}, "structure_before_relaxing_A": {"symbols": ["O", "O", "O", "O", "O", "O", "O", "O", "O", "O", "O", "O", "Al", "Al", "Al", "Al", "La", "La", "La", "La"], "cell": [[5.401, 0.0, 0.0], [0.0, 5.401, 0.0], [0.0, 0.0, 7.551939]], "positions": [[1.215225, 1.485275, -0.188809], [3.915725, 1.215225, 0.188809], [1.485275, 4.185775, -0.188809], [4.185775, 3.915725, 0.188809], [0.270035, 0.0, 1.887985], [2.430465, 2.7005, 1.887985], [1.215225, 1.485275, 3.964779], [3.915725, 1.215225, 3.587161], [1.485275, 4.185775, 3.964779], [4.185775, 3.915725, 3.587161], [-0.270035, 0.0, 5.663955], [2.970535, 2.7005, 5.663955], [0.0, 0.0, 0.0], [2.7005, 2.7005, 0.0], [0.0, 0.0, 3.77597], [2.7005, 2.7005, 3.77597], [2.7005, 0.0, 1.887985], [0.0, 2.7005, 1.887985], [2.7005, 0.0, 5.663955], [0.0, 2.7005, 5.663955]]}, "structure_after_relaxing_A": {"symbols": ["O", "O", "O", "O", "O", "O", "O", "O", "O", "O", "O", "O", "Al", "Al", "Al", "Al", "La", "La", "La", "La"], "cell": [[5.401, 0.0, 0.0], [0.0, 5.401, 0.0], [0.0, 0.0, 7.534615]], "positions": [[1.349597, 1.350943, 7.388425], [4.050097, 1.349557, 0.14619], [1.350903, 4.051443, 7.388425], [4.051403, 4.050057, 0.14619], [0.20595, 0.000112, 1.883654], [2.49455, 2.700612, 1.883654], [1.349597, 1.350943, 3.913498], [4.050097, 1.349557, 3.621117], [1.350903, 4.051443, 3.913498], [4.051403, 4.050057, 3.621117], [5.19505, -0.000112, 5.650961], [2.90645, 2.700388, 5.650961], [0.0, 0.0, 0.0], [2.7005, 2.7005, 0.0], [0.0, 0.0, 3.767307], [2.7005, 2.7005, 3.767307], [2.702833, -0.00049, 1.883654], [-0.002333, 2.70001, 1.883654], [2.698167, 0.00049, 5.650961], [0.002333, 2.70099, 5.650961]]}}, {"material": "CaTiO₃", "is_an_ordered_model_of_an_alloy": false, "strains_along_the_cell_vectors_in_the_plane_percent": [0.0, 0.0], "principal_strains_in_the_plane_percent": [0.0, 0.0], "strain_along_the_growth_percent": -0.14, "mean_bonds_A": {"Ti–O": 1.956}, "mean_B_O_B_angles_degrees": {"in the plane": 154.7, "across the plane": 154.8}, "electronic_permittivity_r2scan": 5.64, "share_of_exact_exchange": 0.177, "orbitals_of_the_edges_r2scan": {"valence": {"O 2p": 0.993}, "conduction": {"O 2p": 0.027, "Ti 3d": 0.972}}, "gap_eV": {"r²SCAN": 2.771, "HSE06": 3.871, "dielectric-dependent hybrid": 3.925, "that hybrid with spin–orbit coupling": 3.919}, "structure_before_relaxing_A": {"symbols": ["O", "O", "O", "O", "O", "O", "O", "O", "O", "O", "O", "O", "Ti", "Ti", "Ti", "Ti", "Ca", "Ca", "Ca", "Ca"], "cell": [[5.401, 0.0, 0.0], [0.0, 5.401, 0.0], [0.0, 0.0, 7.638]], "positions": [[1.215225, 1.485275, -0.190954], [3.915725, 1.215225, 0.190954], [1.485275, 4.185775, -0.190954], [4.185775, 3.915725, 0.190954], [0.270044, 0.0, 1.9095], [2.430456, 2.7005, 1.9095], [1.215225, 1.485275, 4.009954], [3.915725, 1.215225, 3.628046], [1.485275, 4.185775, 4.009954], [4.185775, 3.915725, 3.628046], [-0.270044, 0.0, 5.7285], [2.970544, 2.7005, 5.7285], [0.0, 0.0, 0.0], [2.7005, 2.7005, 0.0], [0.0, 0.0, 3.819], [2.7005, 2.7005, 3.819], [2.7005, 0.0, 1.9095], [0.0, 2.7005, 1.9095], [2.7005, 0.0, 5.7285], [0.0, 2.7005, 5.7285]]}, "structure_after_relaxing_A": {"symbols": ["O", "O", "O", "O", "O", "O", "O", "O", "O", "O", "O", "O", "Ti", "Ti", "Ti", "Ti", "Ca", "Ca", "Ca", "Ca"], "cell": [[5.401, 0.0, 0.0], [0.0, 5.401, 0.0], [0.0, 0.0, 7.627405]], "positions": [[1.137895, 1.562641, 7.32156], [3.838395, 1.137859, 0.305845], [1.562605, 4.263141, 7.32156], [4.263105, 3.838359, 0.305845], [0.414265, 0.096946, 1.906851], [2.286235, 2.797446, 1.906851], [1.137895, 1.562641, 4.119547], [3.838395, 1.137859, 3.507858], [1.562605, 4.263141, 4.119547], [4.263105, 3.838359, 3.507858], [4.986735, -0.096946, 5.720554], [3.114765, 2.603554, 5.720554], [0.0, -0.0, -0.0], [2.7005, 2.7005, -0.0], [0.0, 0.0, 3.813702], [2.7005, 2.7005, 3.813702], [2.738738, -0.205912, 1.906851], [-0.038238, 2.494588, 1.906851], [2.662262, 0.205912, 5.720554], [0.038238, 2.906412, 5.720554]]}}], "superlattice": {"thicknesses_A": {"CaTiO₃": 21.0, "LaAlO₃": 24.5}, "atoms_held": [1, 3, 6, 8, 11, 14, 17, 20, 23, 26, 29, 31, 34, 36, 39, 42, 45, 48, 51, 53, 56, 59, 63, 66, 70, 73, 76, 79, 82, 85, 89, 92, 95, 98, 102, 105, 108, 111, 115, 118], "structure_before_relaxing_A": {"symbols": ["O", "O", "O", "O", "O", "O", "O", "O", "O", "O", "O", "O", "O", "O", "O", "O", "O", "O", "O", "O", "O", "O", "O", "O", "O", "O", "O", "O", "O", "O", "O", "O", "O", "Ti", "Ti", "Ti", "Ti", "Ti", "Ti", "Ti", "Ti", "Ti", "Ti", "Ti", "Ca", "Ca", "Ca", "Ca", "Ca", "Ca", "Ca", "Ca", "Ca", "Ca", "Ca", "O", "O", "O", "O", "O", "O", "O", "O", "O", "O", "O", "O", "O", "O", "O", "O", "O", "O", "O", "O", "O", "O", "O", "O", "O", "O", "O", "O", "O", "O", "O", "O", "O", "O", "O", "O", "O", "O", "O", "Al", "Al", "Al", "Al", "Al", "Al", "Al", "Al", "Al", "Al", "Al", "Al", "Al", "La", "La", "La", "La", "La", "La", "La", "La", "La", "La", "La", "La", "La"], "cell": [[5.401, 0.0, 0.0], [0.0, 5.401, 0.0], [0.0, 0.0, 45.462862]], "positions": [[1.137895, 1.562641, 45.157018], [1.137895, 1.562641, 7.32156], [1.137895, 1.562641, 14.948965], [3.838395, 1.137859, 7.93325], [3.838395, 1.137859, 15.560655], [1.562605, 4.263141, 45.157018], [1.562605, 4.263141, 7.32156], [1.562605, 4.263141, 14.948965], [4.263105, 3.838359, 7.93325], [4.263105, 3.838359, 15.560655], [0.414265, 0.096946, 1.906851], [0.414265, 0.096946, 9.534256], [0.414265, 0.096946, 17.161661], [2.286235, 2.797446, 1.906851], [2.286235, 2.797446, 9.534256], [2.286235, 2.797446, 17.161661], [1.137895, 1.562641, 4.119547], [1.137895, 1.562641, 11.746952], [1.137895, 1.562641, 19.374357], [3.838395, 1.137859, 3.507858], [3.838395, 1.137859, 11.135263], [3.838395, 1.137859, 18.762668], [1.562605, 4.263141, 4.119547], [1.562605, 4.263141, 11.746952], [1.562605, 4.263141, 19.374357], [4.263105, 3.838359, 3.507858], [4.263105, 3.838359, 11.135263], [4.263105, 3.838359, 18.762668], [4.986735, 5.304054, 5.720554], [4.986735, 5.304054, 13.347959], [3.114765, 2.603554, 5.720554], [3.114765, 2.603554, 13.347959], [3.114765, 2.603554, 20.975364], [-0.0, -0.0, 0.0], [-0.0, -0.0, 7.627405], [-0.0, -0.0, 15.25481], [2.7005, 2.7005, 7.627405], [2.7005, 2.7005, 15.25481], [-0.0, -0.0, 3.813702], [-0.0, -0.0, 11.441107], [-0.0, -0.0, 19.068512], [2.7005, 2.7005, 3.813702], [2.7005, 2.7005, 11.441107], [2.7005, 2.7005, 19.068512], [2.738738, 5.195088, 1.906851], [2.738738, 5.195088, 9.534256], [2.738738, 5.195088, 17.161661], [5.362762, 2.494588, 1.906851], [5.362762, 2.494588, 9.534256], [5.362762, 2.494588, 17.161661], [2.662262, 0.205912, 5.720554], [2.662262, 0.205912, 13.347959], [0.038238, 2.906412, 5.720554], [0.038238, 2.906412, 13.347959], [0.038238, 2.906412, 20.975364], [1.349597, 1.350943, 22.712828], [1.349597, 1.350943, 30.247443], [1.349597, 1.350943, 37.782058], [4.050097, 1.349557, 23.005208], [4.050097, 1.349557, 30.539823], [4.050097, 1.349557, 38.074438], [4.050097, 1.349557, 0.14619], [1.350903, 4.051443, 22.712828], [1.350903, 4.051443, 30.247443], [1.350903, 4.051443, 37.782058], [4.051403, 4.050057, 23.005208], [4.051403, 4.050057, 30.539823], [4.051403, 4.050057, 38.074438], [4.051403, 4.050057, 0.14619], [0.20595, 0.000112, 24.742672], [0.20595, 0.000112, 32.277287], [0.20595, 0.000112, 39.811902], [2.49455, 2.700612, 24.742672], [2.49455, 2.700612, 32.277287], [2.49455, 2.700612, 39.811902], [1.349597, 1.350943, 26.772516], [1.349597, 1.350943, 34.307131], [1.349597, 1.350943, 41.841746], [4.050097, 1.349557, 26.480135], [4.050097, 1.349557, 34.01475], [4.050097, 1.349557, 41.549365], [1.350903, 4.051443, 26.772516], [1.350903, 4.051443, 34.307131], [1.350903, 4.051443, 41.841746], [4.051403, 4.050057, 26.480135], [4.051403, 4.050057, 34.01475], [4.051403, 4.050057, 41.549365], [5.19505, 5.400888, 20.975364], [5.19505, 5.400888, 28.509979], [5.19505, 5.400888, 36.044594], [5.19505, 5.400888, 43.579209], [2.90645, 2.700388, 28.509979], [2.90645, 2.700388, 36.044594], [2.90645, 2.700388, 43.579209], [0.0, -0.0, 22.859018], [0.0, -0.0, 30.393633], [0.0, -0.0, 37.928248], [2.7005, 2.7005, 22.859018], [2.7005, 2.7005, 30.393633], [2.7005, 2.7005, 37.928248], [2.7005, 2.7005, 0.0], [0.0, -0.0, 26.626325], [0.0, -0.0, 34.16094], [0.0, -0.0, 41.695555], [2.7005, 2.7005, 26.626325], [2.7005, 2.7005, 34.16094], [2.7005, 2.7005, 41.695555], [2.702833, 5.40051, 24.742672], [2.702833, 5.40051, 32.277287], [2.702833, 5.40051, 39.811902], [5.398667, 2.70001, 24.742672], [5.398667, 2.70001, 32.277287], [5.398667, 2.70001, 39.811902], [2.698167, 0.00049, 20.975364], [2.698167, 0.00049, 28.509979], [2.698167, 0.00049, 36.044594], [2.698167, 0.00049, 43.579209], [0.002333, 2.70099, 28.509979], [0.002333, 2.70099, 36.044594], [0.002333, 2.70099, 43.579209]]}, "structure_after_relaxing_A": {"symbols": ["O", "O", "O", "O", "O", "O", "O", "O", "O", "O", "O", "O", "O", "O", "O", "O", "O", "O", "O", "O", "O", "O", "O", "O", "O", "O", "O", "O", "O", "O", "O", "O", "O", "Ti", "Ti", "Ti", "Ti", "Ti", "Ti", "Ti", "Ti", "Ti", "Ti", "Ti", "Ca", "Ca", "Ca", "Ca", "Ca", "Ca", "Ca", "Ca", "Ca", "Ca", "Ca", "O", "O", "O", "O", "O", "O", "O", "O", "O", "O", "O", "O", "O", "O", "O", "O", "O", "O", "O", "O", "O", "O", "O", "O", "O", "O", "O", "O", "O", "O", "O", "O", "O", "O", "O", "O", "O", "O", "O", "Al", "Al", "Al", "Al", "Al", "Al", "Al", "Al", "Al", "Al", "Al", "Al", "Al", "La", "La", "La", "La", "La", "La", "La", "La", "La", "La", "La", "La", "La"], "cell": [[5.401, 0.0, 0.0], [0.0, 5.401, 0.0], [0.0, 0.0, 45.462862]], "positions": [[1.247373, 1.467978, 45.239115], [1.137895, 1.562641, 7.32156], [1.131325, 1.562392, 14.943127], [3.838395, 1.137859, 7.93325], [3.826714, 1.12162, 15.546504], [1.480908, 4.138275, 45.250611], [1.562605, 4.263141, 7.32156], [1.56673, 4.264132, 14.961236], [4.263105, 3.838359, 7.93325], [4.270556, 3.824926, 15.559456], [0.383432, 0.074542, 1.929565], [0.414265, 0.096946, 9.534256], [0.389573, 0.120512, 17.155158], [2.334033, 2.764079, 1.90815], [2.286235, 2.797446, 9.534256], [2.305357, 2.767426, 17.153459], [1.117936, 1.560776, 4.113685], [1.137895, 1.562641, 11.746952], [1.102297, 1.61039, 19.357688], [3.826507, 1.108078, 3.527342], [3.838395, 1.137859, 11.135263], [3.799194, 1.108153, 18.827849], [1.566587, 4.263806, 4.110391], [1.562605, 4.263141, 11.746952], [1.613623, 4.31717, 19.244312], [4.276035, 3.81926, 3.525693], [4.263105, 3.838359, 11.135263], [4.280386, 3.836084, 18.788385], [4.9807, 5.299354, 5.728946], [4.986735, 5.304054, 13.347959], [3.106734, 2.597299, 5.725244], [3.114765, 2.603554, 13.347959], [2.998067, 2.712016, 20.975115], [-0.00484, -0.031991, 0.096361], [0.0, 0.0, 7.627405], [-0.004691, 0.000562, 15.246158], [2.7005, 2.7005, 7.627405], [2.704057, 2.693271, 15.248923], [-0.026317, 0.021998, 3.85611], [0.0, 0.0, 11.441107], [-0.00358, -0.075607, 19.054711], [2.691189, 2.724154, 3.782066], [2.7005, 2.7005, 11.441107], [2.656353, 2.633732, 19.071833], [2.723662, 5.217809, 1.902788], [2.738738, 5.195088, 9.534256], [2.724264, 5.171296, 17.146207], [5.373406, 2.528613, 1.90899], [5.362762, 2.494588, 9.534256], [5.364925, 2.480363, 17.165078], [2.652335, 0.21937, 5.718265], [2.662262, 0.205912, 13.347959], [0.029438, 2.905279, 5.722235], [0.038238, 2.906412, 13.347959], [-0.01577, 2.731672, 21.13923], [1.35795, 1.34397, 22.691475], [1.349597, 1.350943, 30.247443], [1.341819, 1.359505, 37.777664], [4.059221, 1.358173, 23.016164], [4.050097, 1.349557, 30.539823], [4.043037, 1.343563, 38.075277], [3.901847, 1.212682, 0.22912], [1.340341, 4.039418, 22.722075], [1.350903, 4.051443, 30.247443], [1.358643, 4.060094, 37.778292], [4.025731, 4.075765, 23.050714], [4.051403, 4.050057, 30.539823], [4.058646, 4.044055, 38.075687], [4.165753, 3.885571, 0.233381], [0.217614, 0.016426, 24.751949], [0.20595, 0.000112, 32.277287], [0.215719, 0.000226, 39.805535], [2.485255, 2.681806, 24.752389], [2.49455, 2.700612, 32.277287], [2.483549, 2.699074, 39.810191], [1.35011, 1.35349, 26.792458], [1.349597, 1.350943, 34.307131], [1.372002, 1.328846, 41.850742], [4.051416, 1.350611, 26.491718], [4.050097, 1.349557, 34.01475], [4.076696, 1.377521, 41.527156], [1.355955, 4.056137, 26.776624], [1.350903, 4.051443, 34.307131], [1.327721, 4.030111, 41.850263], [4.055622, 4.049469, 26.478004], [4.051403, 4.050057, 34.01475], [4.024286, 4.077493, 41.524445], [5.155194, 5.325333, 20.976214], [5.19301, 5.396279, 28.513811], [5.19505, 5.400888, 36.044594], [5.154504, 5.384391, 43.556932], [2.909835, 2.706605, 28.513844], [2.90645, 2.700388, 36.044594], [2.954273, 2.685016, 43.592465], [0.000279, 0.000411, 22.875081], [0.0, 0.0, 30.393633], [0.001471, 0.001604, 37.923227], [2.700475, 2.709642, 22.873421], [2.7005, 2.7005, 30.393633], [2.699047, 2.702046, 37.926089], [2.685103, 2.672006, 0.059811], [0.002754, 0.003212, 26.632713], [0.0, 0.0, 34.16094], [-0.005146, 0.0027, 41.67345], [2.70073, 2.700863, 26.632523], [2.7005, 2.7005, 34.16094], [2.706124, 2.706006, 41.696149], [2.703902, 5.408711, 24.767792], [2.702833, 5.40051, 32.277287], [2.703639, 5.4072, 39.803994], [5.398375, 2.704841, 24.73367], [5.398667, 2.70001, 32.277287], [5.399257, 2.706198, 39.803539], [2.697011, 0.028015, 21.087154], [2.699725, 0.00019, 28.514961], [2.698167, 0.00049, 36.044594], [2.689243, 0.028094, 43.572139], [0.002456, 2.702148, 28.50789], [0.002333, 2.70099, 36.044594], [0.000606, 2.717626, 43.568714]]}}, "run_times": ["r²SCAN relaxation of a strained layer in the DFT code, 4 runs (20 atoms): 23 to 64 s each on 16 vCPUs (Intel Xeon).", "r²SCAN bands and permittivity of a strained layer in the DFT code, 2 runs (20 atoms): 62 to 66 s each on 16 vCPUs (AMD EPYC, Intel Xeon).", "r²SCAN, HSE06, dielectric-dependent hybrid and spin–orbit levels of a strained layer in the DFT code, 2 runs (20 atoms): 145 to 162 s each on 16 vCPUs (Intel Xeon).", "r²SCAN relaxation of the superlattice (120 atoms): 148 s on 16 vCPUs (AMD EPYC)."]}